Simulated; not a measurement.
{"formula": "Cs2BaCu2Cl6", "space_group": "C2/m", "property": "spin–orbit splittings at the band edges", "method": {"name": "r²SCAN with spin–orbit coupling", "program": "dft", "known_error": "In our tests on 11 semiconductors with no atom heavier than tellurium, r²SCAN's split-off energies were typically 5% under the measured ones (in Carrier and Wei, arXiv:cond-mat/0403409), while its gaps are usually too narrow, and its spin splittings have had only one test against measurement (Sakano et al., arXiv:1205.3005)."}, "notes": ["The bands, and so the gap, were made self-consistent with spin–orbit coupling, with no atom moved.", "The crystal has an inversion, which with time reversal keeps every level twofold, so no band's spins are split.", "Coordinates of k are in the reciprocal axes of the conventional cell.", "The remaining notes are on the crystal's structure and ground state.", "r²SCAN binds monovalent Cu in halides too weakly against divalent Cu and the metal, by 0.3 to 0.5 eV for each Cu atom in our tests against measurement. So it makes the real CuCl, CuBr and CuI unstable, and halides with less Cu too stable.", "r²SCAN+rVV10 puts Cu's and Ag's filled d levels too high, so such a compound's gap is typically 1 to 2 eV too narrow, and can close."], "caution": "The crystal's structure or ground state is in some doubt; see the notes after the results.", "structure": {"cell": {"a": 13.203, "b": 7.578, "c": 8.048, "beta": 120.04}, "sites": [["Cs", "4i", 0.2281, 0, 0.7119], ["Ba", "2a", 0, 0, 0], ["Cu", "4i", 0.4545, 0, 0.3121], ["Cl", "4i", 0.2608, 0, 0.1763], ["Cl", "8j", 0.0492, 0.2542, 0.3186]], "relaxed_in": "r²SCAN+rVV10", "starting_structure": "a calculated one from the Alexandria database"}, "values": {"r²SCAN_gap_without_the_coupling_eV": 2.86, "r²SCAN_gap_with_the_coupling_eV": 2.83, "valence_top_at": "zone-boundary point k = (0, 0, 0.5)", "conduction_bottom_at": "Γ", "valence_spin_splitting_meV": 0, "valence_spin_splitting_coefficient_α_eV_Å": 0, "conduction_spin_splitting_meV": 0, "conduction_spin_splitting_coefficient_α_eV_Å": 0}, "ground_state": {"method": "r²SCAN+rVV10", "program": "dft", "energy_above_hull_meV_per_atom": 76, "magnetic_order": "none"}, "notes_on_the_results": {"notes": ["Without the coupling, the valence edge at the zone-boundary point k = (0, 0, 0.5) has three levels within 111 meV. With it, the second pair of levels there lies 79 meV lower than the first, and the third 158 meV lower. The closest fit to one threefold level has a split-off energy of 92 meV. That doesn't count as a value, since without the coupling another level lies only 103 meV beyond them, and may be among those pairs.", "Without the coupling, the conduction edge isn't a threefold level that lies clear of the other bands, so it gets no split-off energy.", "The remaining notes are on the crystal's structure and ground state.", "The crystal's relaxation moved far from the starting structure."]}, "run_times": {"this_property": ["r²SCAN single point, 2 runs (11 atoms): 15 s (120 k-points) and 18 s (3×3×3 k-mesh) on 4 vCPUs.", "r²SCAN single point with band energies (11 atoms, 3×3×3 k-mesh, bands at 76 k-points): 19 s on 16 vCPUs (Intel Xeon).", "r²SCAN single point with band energies (11 atoms, 3×3×3 k-mesh, bands at 21 k-points): 18 s on 4 vCPUs (Intel Xeon).", "r²SCAN+SOC single point with band energies (11 atoms, 3×3×3 k-mesh, with a search for the band edges over many further k-points): 18 s on 16 vCPUs (Intel Xeon).", "Together these used 13 vCPU-minutes."]}}